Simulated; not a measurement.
{"formula": "Cu2O", "space_group": "Pn-3m", "property": "point defect", "of": {"defect": "interstitial Cu"}, "method": {"name": "DD-RSH-CAM supercell at one k-point, with the atoms relaxed from where r²SCAN left them after a search in PBEsol, and corrected for its size, with r²SCAN's changes of energy in a larger supercell of 120 atoms", "program": "VASP 6.6.1, with our DFT code for the band gap and the permittivities, and pydefect 0.10.1 for the correction", "known_error": "This sort of defect wasn't checked systematically, but donors' levels deeper than 0.1 eV were 0.4 eV from measured ones on average, and anion vacancies' 0.2 eV; those tests had no larger supercell and no relaxation in the hybrid."}, "notes": ["Charges from +3 to −1 were calculated, in a supercell of 54 atoms whose images lie 9.5 Å apart. There, at one mean-value k-point, away from Γ, VASP relaxed eight defect structures with PBEsol, and then, with r²SCAN, the best at each charge that the defect held. A relaxation stops, often at its first step in the second functional, once it is predicted to gain under 4 meV more in the first or 8 meV in the second, and that gain is counted. One that runs out of steps may have up to 50 meV left. The size correction (after Kumagai and Oba) uses a static permittivity of 9.2.", "The remaining notes are on the crystal's structure and ground state.", "r²SCAN binds monovalent Cu in oxides too weakly against divalent Cu and the metal, by about 0.1 eV for each Cu atom in our test against measurement. So it makes Cu₂O unstable against CuO and Cu, though the real one is stable.", "r²SCAN puts Cu's and Ag's filled d levels too high, so such a compound's gap is typically 0.8 to 1.5 eV too narrow, and can close."], "caution": "Some of these results are doubtful; see the notes after them.", "values": {"stable_charges": null, "transition_levels": null}, "structure": {"origin_choice": 2, "cell": {"a": 4.246}, "sites": [["Cu", "4b", 0, 0, 0], ["O", "2a", 0.25, 0.25, 0.25]], "relaxed_in": "r²SCAN", "starting_structure": "a measured one from the Crystallography Open Database"}, "ground_state": {"method": "r²SCAN", "program": "our DFT code", "energy_above_hull_meV_per_atom": 27, "magnetic_order": "none"}, "notes_on_the_results": {"notes": ["VASP then relaxed the perfect cell and three of the defect's structures in DD-RSH-CAM, on the same lattice. The perfect cell's atoms moved by up to 0.01 Å, which gained 0.01 eV, and the defect's structures were given the same moves beforehand. The valence-band top is the perfect cell's highest level, moved by r²SCAN's step from its k-point to the true top, and the gap of 2.4 eV is DD-RSH-CAM's by our DFT code. DD-RSH-CAM's share of exact exchange falls from 100% at short range to 12% at long range, which is the inverse of the crystal's electronic permittivity, and is half way between at 0.4 Å. In our tests DD-RSH-CAM gives Cu₂O its measured gap, but makes those of CuCl, CuBr and CuI 0.5 to 0.8 eV too wide.", "With r²SCAN, VASP also relaxed the states that are stable or nearly so in a larger supercell, of 120 atoms whose images lie 12.7 Å apart, and corrected them likewise. That changed their energies by +0.01 eV at +1 and −0.04 eV at 0. DD-RSH-CAM wasn't run in that cell, and its energies at those charges are given the same changes.", "Its levels in DD-RSH-CAM aren't settled, since at a charge of 0 a carrier has a wide orbital, which in so small a cell gains up to 0.3 eV too much by exchange with itself.", "Counting from the valence-band top, the study from r²SCAN's energies, in HSE06's gap of 2.0 eV, has (+1/0) shallow, about 0.15 eV from the conduction-band bottom by a hydrogen-like model.", "These further numbers aren't settled. By DD-RSH-CAM's own states, at +1, 0 and −1, (+1/0) lies 0.47 eV below the conduction-band bottom. The energy of so spread an electron depends on the cell. At its one k-point, the perfect crystal's lowest empty level lies 0.43 eV above the conduction-band bottom, and the electron gains up to 0.25 eV by exchange with itself."]}, "run_times": {"this_property": ["Our DFT code, r²SCAN DFPT permittivity and Born charges with their ground state (6 atoms, 500 k-points, 500-point k-mesh for the density and further k-points of its own for the field's response): 26 s on 4 vCPUs (AMD EPYC).", "Our DFT code, RPA@r²SCAN dielectric matrix at one q-point with its ground state (6 atoms, 2×2×2 k-mesh, 687 empty bands, 150 eV screening cutoff): 6 s on 4 vCPUs (AMD EPYC).", "Our DFT code, DD-RSH-CAM single point (6 atoms, 256 k-points): 19 s on 16 vCPUs (AMD EPYC).", "Our DFT code, r²SCAN single point (6 atoms, 108 k-points): 4 s on 4 vCPUs (AMD EPYC).", "Our DFT code, HSE06 single point (6 atoms, 256 k-points): 11 s on 16 vCPUs (AMD EPYC).", "Our DFT code, r²SCAN single point with band energies (6 atoms, 256 k-points, bands at 4 k-points): 6 s on 4 vCPUs (AMD EPYC).", "Our DFT code, r²SCAN DFPT Γ-point phonons, permittivity and Born charges with their ground state (6 atoms, 500 k-points, 500-point k-mesh for the density and further k-points of its own for the field's response): 13 s on 16 vCPUs (AMD EPYC).", "pydefect, finite-size charge corrections, 12 runs: 2 s each on 4 vCPUs, summing to 24 s.", "Its runs, timed or not, include those on the perfect crystal, and the semilocal search for the defect's structures."]}}